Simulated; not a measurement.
{"material": "Au(001) on Mo₂B(101) (CuAl₂ structure)", "family": "metal films on borides", "design": {"metal": "Au(001)", "substrate": "Mo2B(101)"}, "interface": "Au(001) on Mo₂B(101) (CuAl₂ structure)", "metal_structure": "fcc", "model": "A clean film on a clean face, at 0 K. It is strained to a common cell with at least six of its atoms to a layer, and never to a smaller one or a multiple of that, even where the two lattices match, so it usually meets the face at many different sites. The work of adhesion is the work to part them, or twice the metal's surface energy if that is less. The contact angle follows from it by the Young–Dupré equation.", "method": "r²SCAN+rVV10 with PAW at 450 eV, in the DFT code. The learned potential PET-MAD searched for the face's reconstruction and the film's placing, and DFT relaxed the lowest that it found, with the ceramic's lower half held and the film's outer layers rigid. There is no dipole correction. Each material's crystal and surface energy, and an insulator's band edges, were calculated once beforehand, and aren't among this design's timed runs.", "check_against_measurements": {"summary": "The work of adhesion was compared with published wetting, mostly read at second hand (Samsonov 1973, Passerone 2006 and 2007, and others). Nearly all is of liquid drops, whose works were divided by 0.78, the median ratio of the liquids' measured tensions to the calculated surface energies. On 18 pairs, changes were 1.21 J/m² off, against 1.36 for predicting none. All 18 were calculated to wet fully, though 13 were measured at over 90°, perhaps on oxidised faces. Each value is then twice the metal's surface energy, whatever the substrate. With one disputed pair, Cu on TiB₂, the method is no better than predicting no change. The height is unchecked. Those pairs are all on TiB₂, ZrB₂ and HfB₂, so the other borides are unchecked, as are films of Sb, Bi and compounds.", "properties": {"work of adhesion": {"bar": "missed, with an error in a change of 1.21 J/m² where at most 0.45 was allowed, and 55% of signs right where 80% were needed", "least_change_taken_as_resolved": "1.3 J/m²"}}}, "caution": "Some of these results are doubtful; see the notes after them.", "work_of_adhesion_J_per_m2": 2.79, "work_to_part_J_per_m2": 3.43, "work_to_part_before_sides_relax_J_per_m2": 3.96, "work_to_part_by_PET_MAD_J_per_m2": 2.73, "given_back_as_sides_relax_J_per_m2": {"film": 0.4, "ceramic": 0.13}, "contact_angle_degrees": 0, "metal_surface_energy_J_per_m2": 1.39, "ceramic_surface_energy_mean_of_both_faces_J_per_m2": 3.54, "first_layer_above_highest_ceramic_atom_angstrom": 1.8, "first_layer_to_nearest_ceramic_atom": {"Au–Mo": {"least_angstrom": 2.69, "mean_angstrom": 2.75, "film_atoms": 10, "film_atoms_near_the_least": 10, "near_means_within_angstrom": 0.35}, "Au–B": {"least_angstrom": 2.24, "mean_angstrom": 2.9, "film_atoms": 10, "film_atoms_near_the_least": 3, "near_means_within_angstrom": 0.35}}, "in_the_top_angstrom_of_a_cell_of_the_bare_face": "2 Mo and 1 B", "area_angstrom2": 80.6, "film_principal_strains": [0.0048, -0.0463], "angle_as_laid_between_film_shortest_in_plane_bond_and_face_shortest_repeat_degrees": 37.2, "k_mesh": [5, 2, 1], "crystals": ["Mo₂B is indexed in I4/mcm, with a = 5.530 Å, c = 4.740 Å, as DFT relaxed it. It started from the Crystallography Open Database's entry 1511240, which PET-MAD relaxed first."], "structure_relaxed_by_PET_MAD": {"cell_angstrom": [[3.344, 4.404, 0.0], [-11.602, 8.809, 0.0], [0.0, 0.0, 28.915]], "elements": ["Mo", "Mo", "Mo", "Mo", "B", "B", "B", "B", "Mo", "Mo", "Mo", "Mo", "Mo", "Mo", "Mo", "Mo", "B", "B", "B", "B", "Mo", "Mo", "Mo", "Mo", "Mo", "Mo", "Mo", "Mo", "B", "B", "B", "B", "Mo", "Mo", "Mo", "Mo", "Mo", "Mo", "Mo", "Mo", "B", "B", "B", "B", "Mo", "Mo", "Mo", "Mo", "Mo", "Mo", "Mo", "Mo", "B", "B", "B", "B", "Mo", "Mo", "Mo", "Mo", "Mo", "Mo", "Mo", "Mo", "B", "B", "B", "B", "Mo", "Mo", "Mo", "Mo", "Au", "Au", "Au", "Au", "Au", "Au", "Au", "Au", "Au", "Au", "Au", "Au", "Au", "Au", "Au", "Au", "Au", "Au", "Au", "Au", "Au", "Au", "Au", "Au", "Au", "Au", "Au", "Au", "Au", "Au", "Au", "Au", "Au", "Au", "Au", "Au", "Au", "Au", "Au", "Au"], "positions_angstrom": [[-5.477, 8.922, 5.5], [-10.05, 8.922, 5.5], [0.323, 4.518, 5.5], [-4.249, 4.518, 5.5], [-4.465, 6.844, 5.777], [-5.694, 11.248, 5.777], [1.335, 2.44, 5.777], [0.107, 6.844, 5.777], [-2.078, 6.218, 5.97], [-6.651, 6.218, 5.97], [-7.879, 10.623, 5.97], [-0.85, 1.814, 5.97], [-3.223, 8.277, 7.101], [-7.796, 8.277, 7.101], [2.578, 3.872, 7.101], [-1.995, 3.872, 7.101], [-5.458, 7.604, 7.365], [-6.686, 12.009, 7.365], [0.343, 3.2, 7.365], [-0.885, 7.604, 7.365], [-4.375, 5.589, 7.744], [-5.604, 9.994, 7.744], [-10.176, 9.994, 7.744], [0.197, 5.589, 7.744], [-2.097, 6.254, 8.937], [-6.67, 6.254, 8.937], [-7.898, 10.659, 8.937], [-0.869, 1.85, 8.937], [-6.756, 8.601, 9.232], [-11.328, 8.601, 9.232], [-0.955, 4.197, 9.232], [-5.528, 4.197, 9.232], [-4.47, 8.042, 9.521], [-9.042, 8.042, 9.521], [1.331, 3.638, 9.521], [-3.241, 3.638, 9.521], [-4.43, 5.7, 10.754], [-5.656, 10.107, 10.777], [-10.236, 10.105, 10.788], [0.144, 5.696, 10.763], [-2.104, 5.078, 10.926], [-6.668, 5.093, 10.949], [-7.899, 9.498, 10.963], [-0.879, 0.679, 10.969], [-2.253, 7.456, 11.332], [-6.817, 7.453, 11.352], [-8.05, 11.857, 11.37], [-1.023, 3.041, 11.354], [-4.559, 8.188, 12.498], [-9.124, 8.193, 12.532], [1.223, 3.791, 12.562], [-3.352, 3.782, 12.509], [-3.486, 6.169, 12.949], [-8.05, 6.169, 12.999], [-9.308, 10.585, 12.994], [-2.295, 1.728, 12.989], [-5.719, 5.481, 13.136], [-6.96, 9.881, 13.163], [0.036, 1.093, 13.165], [-1.195, 5.474, 13.078], [-2.311, 7.547, 14.431], [-6.828, 7.549, 14.447], [-8.088, 11.99, 14.403], [-1.143, 3.154, 14.385], [-4.469, 6.887, 14.365], [-9.016, 6.914, 14.402], [1.275, 2.531, 14.465], [-3.338, 2.476, 14.359], [-3.405, 4.862, 14.868], [-4.566, 9.192, 14.871], [-9.34, 9.235, 14.868], [0.855, 4.828, 14.945], [-17.138, 16.89, 17.215], [-14.758, 15.393, 17.05], [-12.853, 13.166, 16.823], [-9.532, 11.539, 16.745], [-18.633, 18.804, 16.08], [-15.999, 19.7, 16.999], [-13.793, 18.051, 16.676], [-11.795, 15.845, 16.567], [-8.45, 14.38, 16.208], [-18.263, 21.295, 17.24], [-17.71, 19.157, 19.199], [-15.243, 17.32, 19.213], [-12.837, 15.358, 19.18], [-10.491, 13.871, 18.206], [-8.484, 12.196, 19.294], [-19.39, 17.009, 19.217], [-16.93, 15.071, 19.253], [-14.704, 13.27, 19.035], [-12.353, 11.692, 19.213], [-10.126, 10.028, 19.145], [-17.324, 17.144, 21.365], [-15.004, 15.382, 21.365], [-12.683, 13.62, 21.365], [-10.363, 11.858, 21.365], [-19.644, 18.905, 21.365], [-15.652, 19.346, 21.365], [-13.332, 17.584, 21.365], [-11.011, 15.822, 21.365], [-8.691, 14.061, 21.365], [-17.972, 21.108, 21.365], [-17.648, 19.126, 23.415], [-15.328, 17.364, 23.415], [-13.007, 15.602, 23.415], [-10.687, 13.84, 23.415], [-8.367, 12.079, 23.415], [-19.32, 16.924, 23.415], [-17.0, 15.162, 23.415], [-14.68, 13.4, 23.415], [-12.359, 11.638, 23.415], [-10.039, 9.876, 23.415]]}, "structure_relaxed_by_DFT": {"cell_angstrom": [[3.344, 4.404, 0.0], [-11.602, 8.809, 0.0], [0.0, 0.0, 28.915]], "elements": ["Mo", "Mo", "Mo", "Mo", "B", "B", "B", "B", "Mo", "Mo", "Mo", "Mo", "Mo", "Mo", "Mo", "Mo", "B", "B", "B", "B", "Mo", "Mo", "Mo", "Mo", "Mo", "Mo", "Mo", "Mo", "B", "B", "B", "B", "Mo", "Mo", "Mo", "Mo", "Mo", "Mo", "Mo", "Mo", "B", "B", "B", "B", "Mo", "Mo", "Mo", "Mo", "Mo", "Mo", "Mo", "Mo", "B", "B", "B", "B", "Mo", "Mo", "Mo", "Mo", "Mo", "Mo", "Mo", "Mo", "B", "B", "B", "B", "Mo", "Mo", "Mo", "Mo", "Au", "Au", "Au", "Au", "Au", "Au", "Au", "Au", "Au", "Au", "Au", "Au", "Au", "Au", "Au", "Au", "Au", "Au", "Au", "Au", "Au", "Au", "Au", "Au", "Au", "Au", "Au", "Au", "Au", "Au", "Au", "Au", "Au", "Au", "Au", "Au", "Au", "Au", "Au", "Au"], "positions_angstrom": [[-5.477, 8.922, 5.5], [-10.05, 8.922, 5.5], [0.323, 4.518, 5.5], [-4.249, 4.518, 5.5], [-4.465, 6.844, 5.777], [-5.694, 11.248, 5.777], [1.335, 2.44, 5.777], [0.107, 6.844, 5.777], [-2.078, 6.218, 5.97], [-6.651, 6.218, 5.97], [-7.879, 10.623, 5.97], [-0.85, 1.814, 5.97], [-3.223, 8.277, 7.101], [-7.796, 8.277, 7.101], [2.578, 3.872, 7.101], [-1.995, 3.872, 7.101], [-5.458, 7.604, 7.365], [-6.686, 12.009, 7.365], [0.343, 3.2, 7.365], [-0.885, 7.604, 7.365], [-4.375, 5.589, 7.744], [-5.604, 9.994, 7.744], [-10.176, 9.994, 7.744], [0.197, 5.589, 7.744], [-2.097, 6.254, 8.937], [-6.67, 6.254, 8.937], [-7.898, 10.659, 8.937], [-0.869, 1.85, 8.937], [-6.756, 8.601, 9.232], [-11.328, 8.601, 9.232], [-0.955, 4.197, 9.232], [-5.528, 4.197, 9.232], [-4.47, 8.042, 9.521], [-9.042, 8.042, 9.521], [1.331, 3.638, 9.521], [-3.241, 3.638, 9.521], [-4.421, 5.687, 10.761], [-5.649, 10.097, 10.789], [-10.227, 10.093, 10.79], [0.158, 5.681, 10.758], [-2.078, 5.066, 10.908], [-6.648, 5.082, 10.936], [-7.879, 9.489, 10.951], [-0.855, 0.664, 10.951], [-2.248, 7.436, 11.325], [-6.816, 7.438, 11.343], [-8.047, 11.848, 11.357], [-1.027, 3.027, 11.335], [-4.535, 8.154, 12.473], [-9.091, 8.159, 12.524], [1.245, 3.753, 12.538], [-3.323, 3.737, 12.48], [-3.468, 6.135, 12.928], [-8.035, 6.132, 12.988], [-9.284, 10.559, 12.984], [-2.267, 1.692, 12.959], [-5.702, 5.446, 13.126], [-6.951, 9.852, 13.158], [0.061, 1.057, 13.145], [-1.175, 5.441, 13.063], [-2.281, 7.516, 14.388], [-6.787, 7.524, 14.405], [-8.07, 11.996, 14.366], [-1.105, 3.135, 14.34], [-4.458, 6.871, 14.362], [-9.012, 6.905, 14.412], [1.283, 2.524, 14.449], [-3.304, 2.452, 14.334], [-3.393, 4.828, 14.832], [-4.549, 9.152, 14.839], [-9.343, 9.229, 14.869], [0.906, 4.825, 14.932], [-17.177, 16.892, 17.186], [-14.802, 15.399, 16.964], [-12.866, 13.177, 16.775], [-9.503, 11.554, 16.708], [-18.612, 18.816, 16.047], [-16.0, 19.681, 16.936], [-13.77, 18.04, 16.651], [-11.763, 15.832, 16.563], [-8.457, 14.456, 16.294], [-18.288, 21.269, 17.189], [-17.692, 19.131, 19.107], [-15.25, 17.307, 19.121], [-12.879, 15.38, 19.083], [-10.523, 13.835, 18.176], [-8.478, 12.181, 19.213], [-19.406, 17.005, 19.111], [-16.932, 15.057, 19.162], [-14.708, 13.269, 18.955], [-12.352, 11.668, 19.09], [-10.118, 10.013, 19.051], [-17.33, 17.136, 21.21], [-15.009, 15.375, 21.21], [-12.689, 13.613, 21.21], [-10.368, 11.851, 21.21], [-19.65, 18.898, 21.21], [-15.657, 19.339, 21.21], [-13.337, 17.577, 21.21], [-11.017, 15.815, 21.21], [-8.696, 14.054, 21.21], [-17.978, 21.1, 21.21], [-17.654, 19.119, 23.261], [-15.333, 17.357, 23.261], [-13.013, 15.595, 23.261], [-10.693, 13.833, 23.261], [-8.372, 12.072, 23.261], [-19.326, 16.916, 23.261], [-17.005, 15.155, 23.261], [-14.685, 13.393, 23.261], [-12.365, 11.631, 23.261], [-10.044, 9.869, 23.261]]}, "work_of_adhesion_is_capped": "The calculated work to part is larger than the metal's own work of cohesion, so the work of adhesion is the latter. The work to part is the interface's, and a margin of under about 0.1 J/m² doesn't settle which would break first.", "notes_on_the_results": {"warnings": ["The first layer's atoms have moved sideways against one another by 0.6 Å in rms, so that layer has turned or rearranged under the rest of the film, and the results are for that structure. In PET-MAD this placing takes 2.73 J/m² to part, against a median of 2.68 for all 16."]}, "run_times": ["search of a film's placings with PET-MAD (112 atoms): 138 s on 16 vCPUs (AMD EPYC).", "r²SCAN+rVV10 relaxation of a slab, 5 runs (40 to 112 atoms): 46 to 3,436 s each on 16 vCPUs (AMD EPYC, Intel Xeon)."]}